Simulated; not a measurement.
{"step": "CCHCHCHCHCC* → CHCHCHC* + CHCC*", "face": "θ-CuAl₂(101)", "about": "Part of a network of reactions for the thermal atomic layer deposition of CuAl2 on itself. The slab was cut from the crystal at rev-vdW-DF2's lattice (a = 6.044, c = 4.870 Å), and is 6.3 Å thick, with its lowest 42% of atoms held and Al and Cu outermost. In rev-vdW-DF2 its surface energy is 20% above that of the lowest face that was tried, (001), at chemical potentials midway between those of the film's equilibria with its two neighbouring solids. In rev-vdW-DF2's tests of this slab with Cl, CO and an adatom, a finer k-mesh than the energies' moved an energy of adsorption by up to 0.03 eV (2.5%), a wider cell (where the site was the same) by 0.01 eV (1.1%), and more held layers by 0.11 eV (10.4%), where the percentages are of those energies' mean size. By rev-vdW-DF2's static energies this ending would take up more Al even at the film's Al-poor limit, so a lone fragment here binds to a face that would probably be partly covered. The film is taken to be this form of the crystal, though it may grow in another, or be amorphous.", "method": "Plane-wave PAW DFT in our DFT code. rev-vdW-DF2 made the structures and vibrations, from starts that learned potentials proposed, and r²SCAN+rVV10, optB88-vdW and RPBE are single points on those structures. optB88-vdW is close kin to rev-vdW-DF2, so their agreement shows little, and RPBE has no dispersion, so it binds large fragments too weakly. A star marks what is adsorbed. Each fragment is alone in its cell on a clean face, where a film that grows is crowded and rough. Energies are electronic, with no zero-point energy unless they say so. The slab is Al48Cu24, with its lowest 30 atoms held, in a cell of 1.41 nm² by 22.5 Å, with a dipole correction. Its k-mesh is 2×2 shifted for structures and 3×3 shifted for energies, which are extrapolated from a Gaussian smearing of 0.2 eV. Each energy had a search for lower electronic states. rev-vdW-DF2's also tested for a magnet, and the other methods have spin only where it found one. Wavenumbers are with the slab held still, so by the reduced mass the stretch of a bond to one of its atoms is too low, by up to about half where that atom is much the lighter. Reactants and products are each at their lowest found, and apart, from runs that aren't among those timed here. Atoms count as bonded within 1.22 times the sum of their covalent radii plus 0.1 Å, and hollows of different stacking aren't told apart.", "search": "The learned potential PET-MAD began 18 scans and 40 guesses with the bonds half made, and refined the lowest, which it also tried at 24 other places. Another learned potential climbed from 32 copies of the lowest tops. A second search began from a low pose of CCHCHCHCHCC* that DFT had relaxed. DFT tried 3 of the lowest paths, and a lower one may exist. Moves between sites and conformers are taken to be faster than the step. One calculator jumped between all these structures, which is the likely cause of any warning on its trajectory's energy.", "known_errors": ["Against 15 barriers of small molecules on Ru, Rh, Ir and NiAl, derived from measurements (three are those of functionals that match molecular beams, one of them RPBE), the mean absolute error was 0.41 eV (46% of the mean size) in rev-vdW-DF2, 0.50 (55%) in r²SCAN+rVV10, 0.35 (39%) in optB88-vdW and 0.16 (18%) in RPBE. On average rev-vdW-DF2 put the 7 from the gas 0.56 eV (77%) too low, the 5 splittings on the surface 0.29 eV (31%) too low and the 3 recombinations 0.28 eV (22%) too high. In rev-vdW-DF2, 29 differences between them of over 0.2 eV (0.87 on average) were 58% off, and 86% had the right sign. So rev-vdW-DF2 missed our pass mark (0.2 eV and 25%, with differences under 50% off and 85% right in sign). RPBE met it. Trends between faces are barely tested. No measured case had a halogen, a precursor or a large ligand, or was on Mo or a silicide.", "A random 162 steps were searched again on PET-MAD alone, about three times as hard and from another seed. In rev-vdW-DF2 its top was over 0.1 eV lower (about 14% of a typical barrier) in 24, and that much higher in 11. Only 10 of the lower ones were converged saddles that lead to the products, and those were at most 0.5 eV lower.", "As a test of the program alone, VASP made r²SCAN+rVV10 single points on the same structures for 1099 steps of smaller fragments without spin. Its barriers differed from our DFT code's by a mean 0.004 eV (0.6% of their mean size), and by at most 0.03."], "outcome": "The top is a saddle that was converged on DFT's forces, with a negative curvature along its mode. DFT relaxations from its two sides gave the structures before and after it. Those could stop at 0.05 eV/Å, so either may be a shelf and no true minimum.", "top_above_the_reactants_eV": {"rev-vdW-DF2": 1.31, "r²SCAN+rVV10": 1.2, "optB88-vdW": 1.27, "RPBE": 1.7, "range": "0.50 eV, 36% of their mean size (0.11 eV without RPBE)"}, "reaction_energy_eV": {"rev-vdW-DF2": 0.27, "r²SCAN+rVV10": 0.11, "optB88-vdW": 0.26, "RPBE": 0.66, "range": "0.55 eV, 169% of their mean size (0.16 eV without RPBE)", "signs": "agree"}, "rates": {"about": "By transition-state theory, at kT/h over the highest in free energy of the top and the two sides, with no tunnelling, diffusion or count of equivalent paths. Where two fragments meet, a constant is per site, and is to be multiplied by both coverages. The adsorbate's atoms vibrate harmonically on a rigid slab, with imaginary modes and those under 50 cm⁻¹ raised to that, which understates the entropy of what is loosely bound.", "°C": [200, 300, 400], "forward": {"rev-vdW-DF2_zero_point_change_to_the_top_eV": -0.1, "rev-vdW-DF2_prefactor_over_the_top_at_300_°C_per_s": "1.6e+12", "log10_rate_constant_per_s": {"rev-vdW-DF2": [-0.7, 1.6, 3.2], "r²SCAN+rVV10": [0.5, 2.6, 4.1], "optB88-vdW": [-0.3, 2.0, 3.5], "RPBE": [-4.8, -1.8, 0.4], "range": [5.3, 4.4, 3.7], "range_without_RPBE": [1.2, 1.0, 0.9]}}, "backward": {"rev-vdW-DF2_zero_point_change_to_the_top_eV": 0.0, "rev-vdW-DF2_prefactor_over_the_top_at_300_°C_per_s": "3.7e+12", "log10_rate_constant_per_s": {"rev-vdW-DF2": [1.4, 3.4, 4.8], "r²SCAN+rVV10": [1.0, 3.0, 4.5], "optB88-vdW": [1.8, 3.7, 5.0], "RPBE": [1.6, 3.5, 4.8], "range": [0.8, 0.7, 0.5], "range_without_RPBE": [0.8, 0.7, 0.5]}}}, "in_rev-vdW-DF2": {"apart": {"CCHCHCHCHCC*": "C to 3 Al; C to 2 Al; C to 2 Al and 1 Cu", "CHCHCHC*": "C to 3 Al; C to 1 Al and 1 Cu", "CHCC*": "C to 3 Al; C to 1 Al; C to 1 Al and 1 Cu"}, "along_the_path": {"before": {"eV_against_the_top_on_the_structures_mesh": -0.44, "parting_C3–C5_Å": 1.58, "bonded": "C to 2 Al and 1 Cu; C to 1 Cu; C to 1 Al (×2); C to 4 Al"}, "top": {"eV_against_the_top_on_the_structures_mesh": 0.0, "parting_C3–C5_Å": 2.15, "bonded": "C to 2 Al and 1 Cu; C to 1 Cu; C to 1 Al (×3); C to 4 Al"}, "after": {"eV_against_the_top_on_the_structures_mesh": -0.36, "parting_C3–C5_Å": 3.19, "bonded": "C to 2 Al and 1 Cu; C to 1 Cu; C to 1 Al (×3); C to 4 Al"}}, "at_the_top": {"bonds_to_the_slab_Å": {"C1–Cu(s)": [2.04], "C1–Al(s)": [2.05, 2.09], "C2–Cu(s)": [2.19], "C3–Al(s)": [2.07], "C5–Al(s)": [2.0], "C9–Al(s)": [2.37], "C11–Al(s)": [2.02, 2.03, 2.13, 2.17]}, "own_bonds_Å": {"C1–C2": 1.31, "C2–C3": 1.35, "C5–C7": 1.43, "C7–C9": 1.41, "C9–C11": 1.48}, "bader_charge_e": -4.65, "bader_charges_e": {"C1": -1.05, "C2": -0.37, "C3": -0.5, "C5": -0.6, "C7": -0.03, "C9": -0.23, "C11": -2.02}, "work_function_eV": {"clean": 4.6, "with_it": 4.28}, "d_band_centre_of_the_bonded_atoms_when_clean_eV": -3.3, "largest_move_of_a_slab_atom_Å": 0.85, "wavenumbers_cm-1": "365i 124 146 228 259 281 326 347 390 422 442 498 510 549 609 732 738 758 863 903 973 1003 1036 1107 1124 1175 1343 1374 1687 2941 3021 3024 3052", "structure_Å": "C1 0.00 0.00 0.82; C2 -0.55 1.05 1.36; C3 -0.91 2.30 1.76; H4 -1.23 2.48 2.80; C5 1.05 3.20 1.81; H6 0.65 3.91 2.54; C7 1.99 2.25 2.30; H8 2.07 2.00 3.37; C9 2.87 1.60 1.41; H10 3.65 0.95 1.84; C11 2.86 1.92 -0.03; Al(s) -1.01 -1.31 -0.39; Cu(s) -0.26 1.21 -0.80; Al(s) 1.90 0.02 -0.06; Al(s) -1.56 3.40 0.14; Al(s) 1.51 3.42 -0.13; Al(s) 3.87 1.41 -1.72; Al(s) 4.42 3.43 0.01"}}, "notes_on_the_results": {"doubts": ["CHCC* moves an atom of the slab by 0.82 Å, so it doesn't simply lie on the face as that was cut.", "The top moves an atom of the slab by 0.85 Å, so it doesn't simply lie on the face as that was cut."]}, "run_times": ["a search for a fragment's poses with the learned potential PET-MAD (83 atoms): 758 s on 16 vCPUs (AMD EPYC).", "a search for a step's saddles with the learned potential PET-MAD, 2 runs (83 atoms): 940 to 1,472 s each on 16 vCPUs (AMD EPYC, Intel Xeon).", "rev-vdW-DF2 search for a saddle and its ends in our DFT code, with the learned potential PET-MAD choosing the steps, 3 runs (83 atoms): 480 to 616 s each on 16 vCPUs (AMD EPYC, Intel Xeon).", "rev-vdW-DF2 relaxation of a slab in our DFT code (72 atoms): 53 s on 16 vCPUs (Intel Xeon).", "rev-vdW-DF2 single point on a slab in our DFT code, with a search for lower electronic states, 3 runs (72 to 83 atoms): 18 to 350 s each on 16 vCPUs (AMD EPYC, Intel Xeon).", "r²SCAN+rVV10 single point on a slab in our DFT code, with a search for lower electronic states, 2 runs (72 to 83 atoms): 135 to 152 s each on 16 vCPUs (AMD EPYC, Intel Xeon).", "optB88-vdW single point on a slab in our DFT code, with a search for lower electronic states, 2 runs (72 to 83 atoms): 28 to 37 s each on 16 vCPUs (AMD EPYC).", "RPBE single point on a slab in our DFT code, with a search for lower electronic states, 2 runs (72 to 83 atoms): 21 to 31 s each on 16 vCPUs (AMD EPYC).", "searches for saddles and their ends with a learned potential, and not DFT (83 atoms): 24 s on one shared H100.", "rev-vdW-DF2 force constants of an adsorbate by finite differences in our DFT code, 2 runs (83 atoms): 370 to 459 s each on 16 vCPUs (AMD EPYC)."]}